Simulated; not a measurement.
{"formula": "SrRhPdSn2", "space_group": "I-4m2", "property": "electric field gradients and quadrupole couplings", "method": {"name": "r²SCAN", "program": "our DFT code", "known_error": "In our tests on 74 crystals, 83 quadrupole couplings of various elements lay typically 10% from the measured ones, and within 25% four times in five, though small ones can be far off."}, "notes": ["The gradients are for atoms at rest. Vzz is the tensor's principal value of largest size. A coupling is the size of eQVzz/h, for the isotope's tabulated quadrupole moment Q (Stone, IAEA, INDC(NDS)-0833, 2021).", "Spin–orbit coupling is left out, which can move the gradients at and beside Sn. In our tests it moved some heavy elements' by next to nothing, and Bi's in Bi₂Se₃ by over half.", "The gradient at Pd is what is left of large parts that cancel. In our repeats of gradients over 0.3 × 10²¹ V/m² that passed our other checks, our DFT code's and VASP's sizes differed by over a quarter at 3 of 36 sites of Pd and 12 of 55 of Pt."], "caution": "Some of these results are doubtful; see the notes after them.", "structure": {"cell": {"a": 4.591, "c": 11.095}, "sites": [["Sr", "2a", 0, 0, 0], ["Rh", "2c", 0, 0.5, 0.25], ["Pd", "2d", 0, 0.5, 0.75], ["Sn", "4e", 0, 0, 0.365]], "relaxed_in": "r²SCAN", "starting_structure": "a calculated one from the Alexandria database"}, "values": {"sites": {"Sr": {"Vzz_1e21_V_per_m2": -2.85, "asymmetry": 0.0, "isotope": "87Sr", "quadrupole_coupling_size_MHz": 21.0, "highest_NQR_line_MHz": 3.51}, "Rh": {"Vzz_1e21_V_per_m2": -2.79, "asymmetry": 0.0}, "Pd": {"Vzz_1e21_V_per_m2": 2.59, "asymmetry": 0.0, "Vzz_axis": "along c", "isotope": "105Pd", "quadrupole_coupling_size_MHz": 41.4, "highest_NQR_line_MHz": 12.4}, "Sn": {"Vzz_1e21_V_per_m2": 9.74, "asymmetry": 0.78}}}, "ground_state": {"method": "r²SCAN", "program": "our DFT code", "energy_above_hull_meV_per_atom": 48, "magnetic_order": "none"}, "notes_on_the_results": {"notes": ["By Löwdin's projections, Pd's d orbitals hold 9.36 electrons, and dxy + dx²−y² − (dxz + dyz)/2 − dz² is −0.03, with z along the axis of Vzz. These counts move charge from anions to cations, so they compare only between sites with like neighbours, and to about 0.03 electron. A positive imbalance makes Vzz more positive, but uneven p orbitals, which aren't counted, often outweigh it.", "At Sr, Rh and Sn, a coarser mesh of k-points may change the gradient by up to a quarter, or by 0.04 × 10²¹ V/m² where it is small.", "The remaining notes are on the crystal's structure and ground state.", "Another structure of this formula, one from OQMD in space group P4/nmm, lies 45 meV per atom below the crystal."]}, "run_times": {"this_property": ["Our DFT code, r²SCAN single point with electric field gradients (5 atoms, 3,888 k-points): 16 s on 16 vCPUs (Intel Xeon).", "Our DFT code, r²SCAN single point with electric field gradients (5 atoms, 1,600 k-points): 39 s on 4 vCPUs (Intel Xeon).", "Our DFT code, r²SCAN single point (5 atoms, 864 k-points): 39 s on 4 vCPUs (Intel Xeon).", "Together these used 9.5 vCPU-minutes."]}}